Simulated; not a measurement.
{"material": "amorphous SiO₂/largely crystalline HfO₂ with an oxide layer of 50% Be and 50% P", "family": "dipole layers between amorphous silica and largely crystalline hafnia", "design": {"dopant": "Be", "codopant": "P", "share": 50}, "added_cations_1e14_per_cm2": {"Be": 3.63, "P": 3.63}, "method": "Learned potentials made this structure. NEP89 quenched the two films, and PET-MAD relaxed them, and then, with every mass set to 25 u, melted the middle of the stack at 5000 K, held it at 3200 K for 4.5 ps, cooled it to 1400 K in 9 ps and then to 100 K, and relaxed it. r²SCAN at 500 eV (PAW, Γ point, dipole correction) then relaxed it for up to 12 steps, towards 0.12 eV/Å. Atoms tagged 0 stayed where the potentials put them, and those tagged 2 moved as one body. The undoped stacks' and crystalline oxides' values were calculated beforehand in the DFT code, with the same PAW files. A threshold shift is the vacuum step of a blank, which is the same stack with a layer of HfO₂, less this stack's. In trials with P alone, no chain of bonds joined the silica to the hafnia in 3 of 16 cells. The shift of such a cell is that of two separate faces with the oxide between them, and not of a bonded gate stack.", "check_against_measurements": "This method missed its check: for six elements, differences between mean shifts were 0.32 V off, where 0.25 was allowed and predicting no change gives 0.44. That supports a large change's direction, and not its size. The other quantities are unchecked. No measured shift was compared for Be. No measured shift was compared for P.", "limits": "There is no silicon channel, gate metal or fixed charge, and the layer was put at the interface by hand. The potentials have no explicit long-range electrostatics. PET-MAD's energies favour large dipoles more than r²SCAN's do, so it probably exaggerates differences between layers. The slab's free faces can set its gap. The melt's height is fixed by an assumed volume for each oxide, which the added thickness mostly repeats.", "note": "This is one small glass. Its step scatters from glass to glass by 0.6 to 1.2 V, depending on the layer, so only the mean of many is a prediction. A state's shares are as the DFT code divides it among the atoms, and another division would give other shares.", "zero_of_the_shifts": "The blank only adds HfO₂ to HfO₂, which should shift nothing, yet its vacuum step lies 0.26 ± 0.05 V from that of the stack with no layer, for an unknown cause. So the zero of these shifts is unsure by about that much, and those from the blank were mostly more negative than the measured ones. This layer's mean shift is negative from the blank and positive from the stack with no layer, so the calculation doesn't show which way it moves a threshold.", "threshold_shift_of_all_cells_V": {"mean": -0.254, "standard_error": 0.106, "cells": 126, "mean_from_the_stack_with_no_layer": 0.026}, "r2SCAN": {"vacuum_step_hafnia_less_silica_eV": -2.273, "slab_gap_eV": 3.576, "highest_filled_state_shares": {"O": 0.92, "Si": 0.0, "Hf": 0.06, "Be": 0.0, "P": 0.01}, "lowest_empty_state_shares": {"O": 0.4, "Si": 0.0, "Hf": 0.6, "Be": 0.0, "P": 0.0}, "threshold_shift_V": 1.102, "largest_force_left_eV_per_angstrom": 0.106, "dopants": {"Be": {"effective_coordination_number": 3.16, "oxygen_bond_angstrom": 1.581, "share_of_its_oxygens_on_Si": 0.08, "share_of_its_oxygens_on_Hf": 0.38}, "P": {"effective_coordination_number": 3.91, "oxygen_bond_angstrom": 1.535, "share_of_its_oxygens_on_Si": 0.0, "share_of_its_oxygens_on_Hf": 0.47}}, "Si_O_Si_bridges": 46, "oxygens_on_one_Si": 4, "O_O_bonds": 0}, "structure_from_the_learned_potentials": {"cell_angstrom": [10.5, 10.5, 29.0], "elements": "O O O O O Si Si O O O O O O O Si O O Si O O O Si Si Si Si O O Si O O O Si O Si O O O O O O O Si O O O Si O Si O O Si Si O O Si O Si O O Si Si O O O Si O Si O O Si O Si Hf Hf Hf Hf Hf O O O O Hf O O Hf O Hf Hf Hf O O O O Hf O Hf O O O O O O O O O O O O O O O Hf Hf O Hf O Hf O O O Hf O Hf O O O O Hf O Hf O Hf Hf Hf O O O O O O O O O Hf O Be O O O P O O P O O O Be O P O O Be Be O O P", "tags": "1110111100111110000111101000101100000110110110000100000100101100011000012121212121222121221112221112222122112112122122121111221111112122122122111111111111111111111111", "positions_angstrom": [[2.92, 8.587, 13.021], [2.116, 7.432, 10.296], [2.379, 4.88, 10.057], [6.349, 4.383, 5.791], [7.011, 8.948, 9.367], [2.727, 7.144, 13.78], [2.866, 6.182, 10.944], [4.03, 6.439, 14.405], [3.03, 7.819, 6.143], [0.044, 4.913, 8.521], [10.384, 0.25, 10.0], [7.845, 3.042, 12.176], [8.567, 9.842, 11.679], [4.448, 6.562, 11.015], [2.413, 9.89, 12.181], [4.617, 9.996, 6.312], [5.6, 1.878, 5.797], [1.66, 4.864, 8.578], [2.139, 3.711, 7.545], [2.283, 6.052, 12.498], [7.148, 7.522, 11.458], [6.431, 3.389, 11.53], [2.445, 8.752, 9.434], [7.954, 4.515, 6.055], [6.075, 6.395, 10.86], [3.749, 8.804, 8.492], [10.024, 2.492, 7.477], [2.183, 3.877, 5.924], [6.4, 2.91, 9.978], [4.959, 3.397, 7.87], [0.786, 9.998, 12.396], [9.33, 3.088, 11.548], [3.728, 3.622, 5.495], [8.817, 10.15, 6.191], [9.662, 0.844, 5.46], [1.021, 2.878, 5.329], [1.15, 9.013, 8.49], [5.236, 2.613, 12.299], [6.378, 6.403, 9.263], [2.187, 6.271, 7.982], [10.249, 4.26, 12.137], [3.804, 2.055, 11.741], [5.723, 0.973, 8.27], [9.438, 8.348, 9.852], [2.666, 9.846, 10.578], [6.803, 7.678, 8.342], [1.872, 5.429, 5.516], [10.202, 9.527, 8.974], [5.679, 7.827, 7.173], [3.341, 0.689, 12.509], [5.149, 3.364, 6.243], [10.038, 2.383, 5.849], [9.385, 9.998, 7.692], [8.171, 4.303, 7.671], [5.798, 0.552, 6.688], [3.998, 1.965, 10.095], [9.48, 3.697, 8.419], [8.848, 3.365, 5.309], [9.942, 1.676, 12.046], [4.233, 8.568, 6.978], [8.028, 8.668, 10.655], [9.223, 3.171, 9.916], [7.244, 10.468, 6.308], [8.555, 5.945, 5.539], [9.135, 7.288, 6.258], [2.704, 3.153, 12.124], [5.223, 2.302, 9.06], [8.223, 7.359, 7.617], [0.26, 7.228, 6.436], [1.817, 6.752, 6.471], [8.934, 8.699, 5.456], [10.026, 0.153, 11.588], [1.016, 1.406, 23.255], [6.069, 4.826, 19.829], [3.611, 3.156, 22.17], [9.812, 8.291, 18.971], [8.859, 6.656, 22.147], [3.418, 10.398, 19.97], [2.494, 4.905, 21.874], [6.742, 6.638, 20.087], [7.739, 4.907, 21.862], [1.39, 4.009, 13.235], [4.982, 3.16, 23.643], [7.424, 10.15, 23.68], [6.276, 1.404, 23.266], [8.575, 9.768, 20.004], [3.612, 6.658, 22.167], [1.652, 2.78, 16.262], [8.857, 10.156, 22.146], [2.168, 3.154, 23.691], [8.874, 3.206, 20.098], [3.245, 6.66, 20.169], [7.976, 1.536, 17.45], [6.276, 4.906, 23.263], [10.226, 3.156, 23.622], [1.02, 4.904, 23.257], [2.232, 1.634, 17.98], [1.533, 7.209, 14.879], [9.32, 6.65, 19.997], [5.021, 1.412, 21.685], [5.021, 8.406, 21.683], [7.425, 6.656, 23.678], [2.167, 6.656, 23.684], [5.936, 7.238, 16.696], [7.74, 8.405, 21.859], [10.268, 1.409, 21.665], [3.795, 3.186, 20.065], [6.417, 2.809, 19.584], [10.269, 8.41, 21.667], [10.262, 7.402, 17.126], [4.942, 2.191, 17.38], [6.278, 8.404, 23.262], [1.573, 6.183, 16.633], [7.424, 3.157, 23.68], [1.02, 8.407, 23.254], [4.936, 8.317, 18.771], [3.609, 10.159, 22.166], [4.98, 10.159, 23.638], [4.796, 5.432, 18.524], [2.166, 10.157, 23.687], [2.951, 8.41, 19.261], [3.061, 7.267, 17.499], [4.781, 1.54, 19.251], [6.274, 0.2, 19.501], [10.227, 6.657, 23.621], [4.98, 6.658, 23.643], [2.564, 4.405, 17.365], [6.584, 8.62, 19.835], [1.152, 3.467, 19.752], [2.786, 4.826, 19.243], [1.091, 5.945, 18.826], [10.06, 4.776, 19.482], [8.857, 3.157, 22.147], [1.298, 1.413, 19.632], [2.493, 1.408, 21.872], [10.268, 4.904, 21.669], [10.049, 1.076, 19.036], [2.495, 8.41, 21.874], [5.019, 4.911, 21.684], [1.079, 9.109, 19.131], [10.224, 10.162, 23.62], [7.74, 1.406, 21.868], [8.09, 8.078, 15.623], [8.086, 1.372, 19.422], [8.996, 5.673, 15.549], [9.217, 7.153, 16.008], [8.485, 4.772, 17.922], [5.807, 1.62, 15.14], [0.854, 2.647, 14.442], [9.111, 4.542, 16.536], [6.347, 5.001, 11.588], [0.119, 4.341, 16.879], [8.887, 1.706, 16.21], [7.691, 8.467, 18.033], [6.338, 9.712, 16.246], [10.346, 1.595, 16.499], [6.77, 0.487, 15.475], [4.885, 3.948, 15.491], [6.954, 8.36, 16.59], [2.264, 4.695, 15.037], [8.572, 3.264, 15.81], [3.874, 5.022, 14.977], [4.766, 6.994, 17.748], [3.342, 2.003, 15.475], [8.293, 0.821, 15.148], [4.76, 2.457, 15.848]]}, "structure_after_r2SCAN": {"cell_angstrom": [10.5, 10.5, 29.0], "elements": "O O O O O Si Si O O O O O O O Si O O Si O O O Si Si Si Si O O Si O O O Si O Si O O O O O O O Si O O O Si O Si O O Si Si O O Si O Si O O Si Si O O O Si O Si O O Si O Si Hf Hf Hf Hf Hf O O O O Hf O O Hf O Hf Hf Hf O O O O Hf O Hf O O O O O O O O O O O O O O O Hf Hf O Hf O Hf O O O Hf O Hf O O O O Hf O Hf O Hf Hf Hf O O O O O O O O O Hf O Be O O O P O O P O O O Be O P O O Be Be O O P", "tags": "1110111100111110000111101000101100000110110110000100000100101100011000012121212121222121221112221112222122112112122122121111221111112122122122111111111111111111111111", "positions_angstrom": [[2.974, 8.705, 12.93], [2.134, 7.495, 10.299], [2.379, 4.928, 10.058], [6.349, 4.383, 5.791], [7.013, 8.954, 9.361], [2.747, 7.294, 13.7], [2.893, 6.24, 10.908], [4.04, 6.637, 14.385], [3.03, 7.819, 6.143], [0.044, 4.913, 8.521], [10.372, 0.268, 9.982], [7.846, 3.064, 12.184], [8.557, 9.878, 11.66], [4.468, 6.605, 11.003], [2.399, 9.99, 12.123], [4.617, 9.996, 6.312], [5.6, 1.878, 5.797], [1.66, 4.864, 8.578], [2.139, 3.711, 7.545], [2.315, 6.153, 12.469], [7.157, 7.543, 11.456], [6.439, 3.411, 11.52], [2.448, 8.803, 9.422], [7.954, 4.515, 6.055], [6.092, 6.418, 10.857], [3.749, 8.804, 8.492], [10.024, 2.492, 7.477], [2.183, 3.877, 5.924], [6.412, 2.908, 9.978], [4.959, 3.397, 7.87], [0.778, 10.034, 12.366], [9.322, 3.113, 11.535], [3.728, 3.622, 5.495], [8.817, 10.15, 6.191], [9.662, 0.844, 5.46], [1.021, 2.878, 5.329], [1.15, 9.013, 8.49], [5.23, 2.659, 12.285], [6.39, 6.406, 9.264], [2.187, 6.271, 7.982], [10.23, 4.317, 12.084], [3.797, 2.138, 11.71], [5.723, 0.973, 8.27], [9.444, 8.355, 9.864], [2.646, 9.941, 10.524], [6.803, 7.678, 8.342], [1.872, 5.429, 5.516], [10.202, 9.527, 8.974], [5.679, 7.827, 7.173], [3.3, 0.792, 12.477], [5.149, 3.364, 6.243], [10.038, 2.383, 5.849], [9.385, 9.998, 7.692], [8.171, 4.303, 7.671], [5.798, 0.552, 6.688], [3.992, 2.014, 10.075], [9.48, 3.697, 8.419], [8.848, 3.365, 5.309], [9.953, 1.711, 12.034], [4.233, 8.568, 6.978], [8.031, 8.687, 10.649], [9.213, 3.167, 9.91], [7.244, 10.468, 6.308], [8.555, 5.945, 5.539], [9.135, 7.288, 6.258], [2.72, 3.263, 12.077], [5.234, 2.31, 9.053], [8.223, 7.359, 7.617], [0.26, 7.228, 6.436], [1.817, 6.752, 6.471], [8.934, 8.699, 5.456], [10.013, 0.19, 11.565], [1.175, 1.762, 23.121], [6.256, 5.178, 19.672], [3.769, 3.512, 22.036], [9.93, 8.633, 18.808], [9.018, 7.012, 22.013], [3.551, 10.736, 19.85], [2.653, 5.26, 21.74], [6.9, 6.989, 19.968], [7.898, 5.263, 21.728], [1.4, 4.168, 13.131], [5.14, 3.516, 23.51], [7.582, 10.506, 23.546], [6.434, 1.76, 23.132], [8.719, 10.106, 19.866], [3.77, 7.014, 22.033], [1.749, 3.041, 16.158], [9.016, 10.512, 22.012], [2.327, 3.509, 23.557], [8.994, 3.578, 19.97], [3.371, 7.021, 20.041], [8.05, 1.835, 17.334], [6.435, 5.262, 23.13], [10.384, 3.511, 23.488], [1.179, 5.259, 23.123], [2.341, 1.958, 17.89], [1.524, 7.404, 14.761], [9.478, 7.002, 19.861], [5.18, 1.768, 21.551], [5.18, 8.762, 21.549], [7.583, 7.012, 23.544], [2.325, 7.012, 23.55], [6.065, 7.538, 16.572], [7.899, 8.761, 21.725], [10.427, 1.765, 21.531], [3.921, 3.517, 19.943], [6.547, 3.14, 19.464], [10.427, 8.766, 21.533], [10.36, 7.684, 17.007], [5.06, 2.456, 17.258], [6.436, 8.759, 23.128], [1.674, 6.465, 16.537], [7.583, 3.513, 23.546], [1.179, 8.763, 23.12], [5.061, 8.656, 18.633], [3.768, 10.515, 22.032], [5.139, 10.515, 23.504], [4.937, 5.774, 18.419], [2.324, 10.512, 23.554], [3.079, 8.746, 19.103], [3.18, 7.568, 17.362], [4.907, 1.872, 19.139], [6.4, 0.532, 19.397], [10.386, 7.013, 23.487], [5.139, 7.013, 23.509], [2.691, 4.71, 17.258], [6.706, 8.969, 19.696], [1.286, 3.817, 19.65], [2.936, 5.165, 19.122], [1.241, 6.276, 18.711], [10.199, 5.119, 19.331], [9.016, 3.512, 22.013], [1.422, 1.761, 19.54], [2.651, 1.764, 21.738], [10.427, 5.26, 21.535], [10.166, 1.46, 18.946], [2.654, 8.765, 21.74], [5.177, 5.266, 21.55], [1.202, 9.439, 18.959], [10.383, 10.518, 23.486], [7.898, 1.761, 21.735], [8.212, 8.364, 15.483], [8.204, 1.72, 19.303], [9.135, 5.952, 15.428], [9.35, 7.446, 15.853], [8.546, 5.106, 17.806], [5.901, 1.875, 15.012], [0.913, 2.82, 14.368], [9.204, 4.844, 16.442], [6.35, 5.02, 11.575], [0.202, 4.625, 16.846], [8.981, 2.001, 16.11], [7.811, 8.801, 17.89], [6.447, 9.997, 16.087], [10.428, 1.875, 16.44], [6.885, 0.765, 15.328], [4.958, 4.182, 15.37], [7.078, 8.661, 16.447], [2.29, 4.87, 14.946], [8.685, 3.561, 15.715], [3.896, 5.209, 14.904], [4.882, 7.322, 17.61], [3.433, 2.229, 15.383], [8.404, 1.122, 15.037], [4.854, 2.695, 15.727]]}, "run_times": ["melt and quench of 2 cells with the learned potential PET-MAD, 64 runs (166 atoms): 2,256 to 5,092 s each on 4 vCPUs (AMD EPYC, Intel Xeon).", "r²SCAN relaxation, 126 runs (166 atoms): 120 to 810 s each on 16 vCPUs (AMD EPYC, Intel Xeon).", "HSE06 single point, 4 runs (166 atoms): 592 to 668 s each on 16 vCPUs (AMD EPYC, Intel Xeon)."]}